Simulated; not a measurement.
{"formula": "Sr2Ir3AgSn4", "space_group": "P-4m2", "property": "Mössbauer parameters", "of": {"nucleus": "193Ir"}, "method": {"name": "r²SCAN", "program": "dft", "known_error": "These runs use's own PAW data, which differ from the ground state's."}, "notes": ["Spin–orbit coupling is left out, which can move the gradients at and beside Ir and Sn. In our tests it moved some heavy elements' by next to nothing, and Bi's in Bi₂Se₃ by over half.", "The line was fitted to shifts from −2.26 to +0.26 mm/s, so one outside that range may be further off."], "caution": "Some of these results are doubtful; see the notes after them.", "structure": {"cell": {"a": 4.621, "c": 10.761}, "sites": [["Sr", "2g", 0, 0.5, 0.25], ["Ir", "1a", 0, 0, 0], ["Ir", "2g", 0, 0.5, 0.6257], ["Ag", "1b", 0.5, 0.5, 0], ["Sn", "1c", 0.5, 0.5, 0.5], ["Sn", "1d", 0, 0, 0.5], ["Sn", "2g", 0, 0.5, 0.8686]], "relaxed_in": "r²SCAN", "starting_structure": "a calculated one from the Alexandria database"}, "values": {"sites": {"Ir1": {"isomer_shift_mm_per_s": -0.29, "quadrupole_splitting_mm_per_s": -0.2, "Vzz_1e21_V_per_m2": -1.29, "asymmetry": 0, "Vzz_axis": "along c"}, "Ir2": {"isomer_shift_mm_per_s": 0.33, "quadrupole_splitting_mm_per_s": -0.67, "Vzz_1e21_V_per_m2": -4.34, "asymmetry": 0.23, "Vzz_axis": "along c (towards a neighbouring Sn)"}}, "mean_isomer_shift_mm_per_s": 0.12}, "ground_state": {"method": "r²SCAN", "program": "dft", "energy_above_hull_meV_per_atom": 45, "magnetic_order": "none"}, "notes_on_the_results": {"notes": ["The parameters are for atoms at rest. Velocities are for the γ ray of 73 keV. The splitting has the sign of eQVzz, for the ground level's tabulated quadrupole moment Q of +751 mb (Stone, IAEA, INDC(NDS)-0833, 2021). A site's number counts its element's sites in the structure's order.", "At Ir1, a coarser mesh of k-points changes the quadrupole splitting by 0.03 mm/s.", "At Ir2, a coarser mesh of k-points changes the quadrupole splitting by 0.03 mm/s.", "By Löwdin's projections in the DFT code, Ir1's d orbitals hold 8.25 electrons, and dxy + dx²−y² − (dxz + dyz)/2 − dz² is −0.16, with z along the axis of Vzz; Ir2's d orbitals hold 8.27 electrons, and dxy + dx²−y² − (dxz + dyz)/2 − dz² is −0.01, with z along the axis of Vzz. These counts move charge from anions to cations, so they compare only between sites with like neighbours, and to about 0.03 electron. A positive imbalance makes Vzz more positive, but uneven p orbitals, which aren't counted, often outweigh it.", "The isomer shift is against Ir metal, from the density at the nucleus by a straight line that is fitted to the measured shifts of 7 sites. So few sites make the known error itself unsure, and five of them are complex ions, which we calculated in salts of our own choice."]}, "run_times": {"this_property": ["r²SCAN single point with electric field gradients (10 atoms, 1,690 k-points): 2.1 min on 4 vCPUs (Intel Xeon).", "r²SCAN single point with electric field gradients on a coarser k-mesh as a check (10 atoms, 784 k-points): 62 s on 4 vCPUs (Intel Xeon).", "r²SCAN single point (10 atoms, 384 k-points): 47 s on 4 vCPUs (AMD EPYC).", "Together these used 16 vCPU-minutes."]}}